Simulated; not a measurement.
{"formula": "Lu2O2(O2)", "space_group": "C2/m", "property": "relaxed structure and formation energy", "method": {"name": "r²SCAN", "program": "dft", "known_error": "On oxides and halides in our tests, it missed measured formation enthalpies by 0.07 eV per atom and volumes by 1% on average. Its competing phases and elements may have used any of our builds. Put on one zero, their energies agreed within 0.13 meV per atom in nine of ten, but about one magnetic run in fifty ended in another state."}, "notes": ["A learned potential took the relaxation's first steps, and DFT finished it. No distortion of lower symmetry was looked for, except any that an order of spins or orbitals brings, so the crystal may be unstable against one.", "The hull is built from a list of measured and predicted phases of these elements, in the same method. Most of those were relaxed by a learned potential and then loosely by DFT, which in a few left the potential's cell as it was.", "A label such as O1 counts that element's sites, in the structure's order.", "The formation energy is relative to hcp Lu (ferromagnetic in r²SCAN, unlike the real metal; the moments lower that metal by about 25 meV per Lu atom) and O₂ molecules.", "The gap in r²SCAN is typically 20 to 30% too narrow, by our tests."], "structure": {"cell": {"a": 6.762, "b": 3.577, "c": 6.035, "beta": 95.77}, "sites": [["Lu", "4i", 0.1795, 0, 0.2278], ["O", "4i", 0.1454, 0, 0.8535], ["O", "4i", 0.4042, 0, 0.5478]], "relaxed_in": "r²SCAN", "before_relaxation": {"source": "a calculated one from the Alexandria database", "space_group": "C2/m", "cell": {"a": 6.755, "b": 3.589, "c": 6.047, "beta": 95.78}, "sites": [["Lu", "4i", 0.1802, 0, 0.2275], ["O", "4i", 0.1456, 0, 0.8543], ["O", "4i", 0.4032, 0, 0.5492]]}}, "values": {"formation_energy_eV_per_atom": -3.197, "energy_above_hull_meV_per_atom": 25, "cohesive_energy_eV_per_atom": 6.53, "band_gap_eV": 4.3, "gap_is_direct": false, "least_direct_gap_eV": 4.31, "density_g_per_cm3": 9.47, "volume_Å3_per_atom": 12.1, "magnetic_order": "none", "dimensions_of_bonding": 3, "is_polar": false, "nearest_neighbours_Å": {"O–O": 1.47, "Lu–O": 2.2}, "neighbours": {"Lu": "7 O at 2.20 to 2.35 Å [1 more O at 3.00 Å]", "O1": "4 Lu (1 at 2.20, 2 at 2.23 and 1 at 2.25 Å)", "O2": "1 O at 1.47 Å and 3 Lu (1 at 2.33 and 2 at 2.35 Å)"}, "shortest_distances_of_other_pairs_Å": {"Lu–Lu": 3.48}, "lowest_mixture_of_other_formulas": [{"formula": "Lu2O3", "space_group": "Ia-3", "share_of_atoms": 0.833, "formation_energy_eV_per_atom": -3.86, "structure_is_from": "the Materials Project"}, {"formula": "O2", "space_group": "C2/m", "share_of_atoms": 0.167, "formation_energy_eV_per_atom": -0.028, "structure_is_from": "the Materials Project"}], "energy_above_that_mixture_meV_per_atom": 25}, "notes_on_the_results": {"notes": ["Through its 7 O, Lu shares edges with 7 Lu, and corners with 4 Lu.", "Learned potentials relaxed some other structures of this formula and put them higher, and DFT didn't calculate them. The nearest is in space group P2_1/m, and is estimated to lie about 250 meV per atom higher.", "The relaxed crystal is itself among the listed phases, one built by analogy with a form of NdO₂.", "No moments survive from a start with parallel spins.", "The band gap is indirect, from a point near k = (0.92, 0, 0.18) to a point near k = (0.87, 0, 0.04). At their nearest, the two edges' k-points lie 0.16 Å⁻¹ apart. The least direct gap lies at a point near k = (0.95, 0, 0.08). Here k is in the reciprocal axes of the conventional cell."]}, "run_times": {"relaxation_and_ground_state": ["The learned potential PET-MAD, first guess at the structure, which DFT may not use (6 atoms): 12 s on 4 vCPUs (Intel Xeon).", "r²SCAN single point, 2 runs (6 atoms): 11 s (576 k-points) and 19 s (128 k-points, spin-polarised) on 4 vCPUs.", "r²SCAN relaxation (6 atoms, 128 k-points, 6 steps): 6 s on 4 vCPUs (AMD EPYC 9R45).", "r²SCAN single point with band energies, 3 runs (6 atoms, 128 k-points): from 4 s (bands at 20 k-points) to 6 s (bands at 219 k-points) on 4 vCPUs, summing to 15 s.", "Together these used 4.2 vCPU-minutes."]}}